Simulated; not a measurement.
{"step": "Rh(EtCp)(cod)* → Rh(cyclo[C(CHCH3)CHCHCHCH])(cod)* + H*", "abbreviations": {"EtCp": "ethylcyclopentadienyl, C7H9", "cod": "1,5-cyclooctadiene, C8H12"}, "face": "Rh(111)", "about": "Part of a network of reactions for the thermal atomic layer deposition of Rh on itself. The slab was cut from the crystal at rev-vdW-DF2's lattice (a = 3.811 Å), and is 6.6 Å thick, with its lowest 50% of atoms held. In rev-vdW-DF2's tests of this slab with Cl, CO and an adatom, a finer k-mesh than the energies' moved an energy of adsorption by up to 0.01 eV (0.6%), a wider cell (where the site was the same) by 0.04 eV (2.1%), and more held layers by 0.06 eV (3.0%), where the percentages are of those energies' mean size. The clean slab has no moment in rev-vdW-DF2, but r²SCAN+rVV10 has a magnetic state that is 3 meV an atom lower, which isn't used.", "method": "Plane-wave PAW DFT in our DFT code. rev-vdW-DF2 made the structures and vibrations, from starts that learned potentials proposed, and r²SCAN+rVV10, optB88-vdW and RPBE are single points on those structures. optB88-vdW is close kin to rev-vdW-DF2, so their agreement shows little, and RPBE has no dispersion, so it binds large fragments too weakly. A star marks what is adsorbed. Each fragment is alone in its cell on a clean face, where a film that grows is crowded and rough. Energies are electronic, with no zero-point energy unless they say so. The slab is Rh100, with its lowest 50 atoms held, in a cell of 1.57 nm² by 27.5 Å, with a dipole correction. Its k-mesh is 2×2 shifted for structures and 3×3 for energies, which are extrapolated from a Gaussian smearing of 0.2 eV. Each energy had a search for lower electronic states. rev-vdW-DF2's also tested for a magnet, and the other methods have spin only where it found one. Wavenumbers are with the slab held still, so by the reduced mass the stretch of a bond to one of its atoms is too low, by up to about half where that atom is much the lighter. Reactants and products are each at their lowest found, and apart, from runs that aren't among those timed here. For a metal complex that any cycle doses, a whole silane, H2, O2, O3 and N2O, that is only among the forms in which it lands from the gas. Free molecules and solids were relaxed in rev-vdW-DF2 too, in cells and meshes of their own, and each method has one cutoff for them and the slab. Atoms count as bonded within 1.22 times the sum of their covalent radii plus 0.1 Å, and hollows of different stacking aren't told apart.", "search": "The learned potential PET-MAD began 18 scans and 40 guesses with the bonds half made, and refined the lowest, which it also tried at 24 other places. Another learned potential climbed from 32 copies of the lowest tops. DFT tried 1 of the lowest paths, and a lower one may exist. Moves between sites and conformers are taken to be faster than the step. One calculator jumped between all these structures, which is the likely cause of any warning on its trajectory's energy.", "known_errors": ["Against 15 barriers of small molecules on Ru, Rh, Ir and NiAl, derived from measurements (three are those of functionals that match molecular beams, one of them RPBE), the mean absolute error was 0.41 eV (46% of the mean size) in rev-vdW-DF2, 0.50 (55%) in r²SCAN+rVV10, 0.35 (39%) in optB88-vdW and 0.16 (18%) in RPBE. On average rev-vdW-DF2 put the 7 from the gas 0.56 eV (77%) too low, the 5 splittings on the surface 0.29 eV (31%) too low and the 3 recombinations 0.28 eV (22%) too high. In rev-vdW-DF2, 29 differences between them of over 0.2 eV (0.87 on average) were 58% off, and 86% had the right sign. So rev-vdW-DF2 missed our pass mark (0.2 eV and 25%, with differences under 50% off and 85% right in sign). RPBE met it. Trends between faces are barely tested. No measured case had a halogen, a precursor or a large ligand, or was on Mo or a silicide.", "In all 26 whole reactions that were checked against tabulated enthalpies (of metal halides, carbonyls and RuO₄), all four methods put the way from the gaseous precursor to the film too far uphill, by a mean 1.6 to 1.9 eV a molecule (47% to 57% of the mean size). Their spread doesn't show this error, and how it's shared among the steps is unknown.", "A random 162 steps were searched again on PET-MAD alone, about three times as hard and from another seed. In rev-vdW-DF2 its top was over 0.1 eV lower (about 14% of a typical barrier) in 24, and that much higher in 11. Only 10 of the lower ones were converged saddles that lead to the products, and those were at most 0.5 eV lower.", "As a test of the program alone, VASP made r²SCAN+rVV10 single points on the same structures for 1099 steps of smaller fragments without spin. Its barriers differed from our DFT code's by a mean 0.004 eV (0.6% of their mean size), and by at most 0.03."], "outcome": "The top is a saddle that was converged on DFT's forces, with a negative curvature along its mode. DFT relaxations from its two sides gave the structures before and after it. Those could stop at 0.05 eV/Å, so either may be a shelf and no true minimum.", "top_above_the_reactants_eV": {"rev-vdW-DF2": 0.33, "r²SCAN+rVV10": 0.25, "optB88-vdW": 0.48, "RPBE": 0.69, "range": "0.44 eV, 101% of their mean size (0.23 eV without RPBE)"}, "top_above_the_free_molecule_eV": {"rev-vdW-DF2": -1.23, "r²SCAN+rVV10": -1.71, "optB88-vdW": -1.15, "RPBE": 1.07, "range": "2.78 eV, 216% of their mean size (0.56 eV without RPBE)", "signs": "differ, but only by RPBE's"}, "reaction_energy_eV": {"rev-vdW-DF2": -1.87, "r²SCAN+rVV10": -2.1, "optB88-vdW": -1.77, "RPBE": -0.56, "range": "1.54 eV, 98% of their mean size (0.33 eV without RPBE)", "signs": "agree"}, "rates": {"about": "By transition-state theory, at kT/h over the highest in free energy of the top and the two sides, with no tunnelling, diffusion or count of equivalent paths. Where two fragments meet, a constant is per site, and is to be multiplied by both coverages. The adsorbate's atoms vibrate harmonically on a rigid slab, with imaginary modes and those under 50 cm⁻¹ raised to that, which understates the entropy of what is loosely bound.", "°C": [200, 300, 400], "forward": {"rev-vdW-DF2_zero_point_change_to_the_top_eV": -0.15, "rev-vdW-DF2_prefactor_over_the_top_at_300_°C_per_s": "2.7e+12", "log10_rate_constant_per_s": {"rev-vdW-DF2": [10.4, 10.8, 11.1], "r²SCAN+rVV10": [11.3, 11.5, 11.7], "optB88-vdW": [8.8, 9.5, 10.0], "RPBE": [6.6, 7.6, 8.4], "range": [4.7, 3.9, 3.3], "range_without_RPBE": [2.5, 2.0, 1.7]}}, "backward": {"rev-vdW-DF2_zero_point_change_to_the_top_eV": 0.02, "rev-vdW-DF2_prefactor_over_the_top_at_300_°C_per_s": "1.2e+14", "log10_rate_constant_per_s": {"rev-vdW-DF2": [-9.8, -5.6, -2.6], "r²SCAN+rVV10": [-11.3, -6.8, -3.6], "optB88-vdW": [-10.3, -5.9, -2.9], "RPBE": [0.4, 2.9, 4.6], "range": [11.7, 9.7, 8.2], "range_without_RPBE": [1.5, 1.2, 1.0]}}, "from_the_gas": {"about": "Of an ideal gas that is trapped at every collision, and then either leaves or takes this step, on 15 sites a nm².", "collisions_per_site_and_s_at_10_Pa": [4600.0, 4200.0, 3900.0], "log10_chance_per_collision": {"rev-vdW-DF2": [0.0, 0.0, 0.0], "r²SCAN+rVV10": [0.0, 0.0, 0.0], "optB88-vdW": [0.0, 0.0, 0.0], "RPBE": [-15.3, -13.4, -12.1], "range": [15.3, 13.4, 12.1], "range_without_RPBE": [0.0, 0.0, 0.0]}}}, "in_rev-vdW-DF2": {"apart": {"Rh(EtCp)(cod)*": "C to 1 Rh (×2)", "Rh(cyclo[C(CHCH3)CHCHCHCH])(cod)*": "Rh to 3 Rh; C to 1 Rh (×5)", "H*": "H to 3 Rh"}, "along_the_path": {"before": {"eV_against_the_top_on_the_structures_mesh": -0.34, "parting_C6–H8_Å": 1.13, "bonded": "C to 1 Rh (×3)"}, "top": {"eV_against_the_top_on_the_structures_mesh": 0.0, "parting_C6–H8_Å": 1.43, "bonded": "C to 1 Rh (×5); H to 1 Rh"}, "after": {"eV_against_the_top_on_the_structures_mesh": -0.77, "parting_C6–H8_Å": 2.5, "bonded": "C to 1 Rh (×5); H to 3 Rh"}}, "at_the_top": {"bonds_to_the_slab_Å": {"C6–Rh(s)": [2.31], "H8–Rh(s)": [1.64], "C10–Rh(s)": [2.23], "C12–Rh(s)": [2.28], "C14–Rh(s)": [2.25], "C16–Rh(s)": [2.3]}, "own_bonds_Å": {"C2–C6": 1.52, "Rh1–C9": 2.32, "C6–C9": 1.48, "Rh1–C10": 2.35, "C9–C10": 1.47, "Rh1–C12": 2.4, "C10–C12": 1.48, "Rh1–C14": 2.39, "C12–C14": 1.45, "Rh1–C16": 2.26, "C9–C16": 1.47, "C14–C16": 1.48, "Rh1–C18": 2.14, "Rh1–C20": 2.12, "C18–C20": 1.42, "C20–C22": 1.51, "C22–C25": 1.54, "Rh1–C28": 2.12, "C25–C28": 1.52, "Rh1–C30": 2.11, "C28–C30": 1.42, "C30–C32": 1.51, "C18–C35": 1.52, "C32–C35": 1.54}, "bader_charge_e": 0.14, "bader_charges_e": {"Rh1": 0.47, "C2": 0.03, "C6": -0.05, "C9": -0.08, "C10": -0.17, "C12": -0.13, "C14": -0.12, "C16": -0.19, "C18": -0.08, "C20": -0.08, "C22": 0.06, "C25": 0.05, "C28": -0.08, "C30": -0.07, "C32": 0.06, "C35": 0.05}, "work_function_eV": {"clean": 5.42, "with_it": 3.79}, "d_band_centre_of_the_bonded_atoms_when_clean_eV": -1.77, "largest_move_of_a_slab_atom_Å": 0.16, "wavenumbers_cm-1": "786i 34 37 44 64 67 75 83 126 150 164 169 182 206 241 253 258 280 296 306 329 372 381 409 431 441 469 481 493 500 557 565 604 673 678 723 736 743 764 767 785 809 820 846 847 856 859 877 936 940 943 949 960 965 981 992 1002 1019 1028 1059 1070 1115 1134 1140 1158 1169 1183 1198 1214 1223 1237 1266 1281 1282 1286 1315 1317 1318 1350 1351 1353 1365 1416 1420 1422 1427 1440 1444 1453 1467 1882 2896 2898 2903 2930 2948 2955 2958 2962 2968 2985 2991 3001 3006 3006 3021 3026 3081 3091 3095 3103", "structure_Å": "Rh1 0.00 0.00 4.22; C2 -2.25 2.69 3.11; H3 -1.91 2.57 4.15; H4 -3.23 3.17 3.11; H5 -1.55 3.37 2.59; C6 -2.32 1.33 2.43; H7 -2.99 0.65 2.98; H8 -3.42 1.46 1.53; C9 -1.03 0.62 2.24; C10 0.32 1.22 2.24; H11 0.54 2.24 2.52; C12 1.32 0.13 2.22; H13 2.36 0.28 2.53; C14 0.62 -1.14 2.21; H15 1.03 -2.10 2.54; C16 -0.83 -0.83 2.29; H17 -1.61 -1.56 2.50; C18 0.30 1.44 5.77; H19 0.36 2.42 5.28; C20 1.45 0.61 5.65; H21 2.31 1.02 5.11; C22 1.78 -0.54 6.58; H23 2.57 -1.13 6.10; H24 2.21 -0.16 7.53; C25 0.57 -1.45 6.86; H26 0.92 -2.47 7.08; H27 0.03 -1.11 7.76; C28 -0.39 -1.50 5.67; H29 -0.43 -2.46 5.15; C30 -1.52 -0.65 5.54; H31 -2.36 -1.03 4.95; C32 -1.90 0.44 6.52; H33 -2.68 1.05 6.05; H34 -2.36 0.00 7.43; C35 -0.71 1.34 6.90; H36 -0.21 0.96 7.81; H37 -1.07 2.34 7.15; Rh(s) -2.56 1.51 0.14; Rh(s) 0.16 1.54 0.03; Rh(s) 1.47 -0.83 0.16; Rh(s) -1.24 -0.87 0.03"}}, "notes": ["Rh(EtCp)(cod)* is taken as it lands from the gas, with no full bond from its Rh to the slab. A form with one may be much lower, and may be the one in which it lands on another face.", "Whatever has over nine atoms other than H is in a wider cell than the rest. Each energy is taken against its own cell's clean slab.", "In RPBE the reactant lies above the free molecule at this structure, so that method's rates here mean little."], "doubts": ["Some of these results are doubtful; see the notes after them."], "notes_on_the_results": {"doubts": ["Rh(cyclo[C(CHCH3)CHCHCHCH])(cod)* has a ring that lies on the slab, and holds its Rh by only one carbon, so it's well on the way to splitting."]}, "run_times": ["a search for a fragment's poses with the learned potential PET-MAD (137 atoms): 1,999 s on 16 vCPUs (Intel Xeon).", "a search for a step's saddles with the learned potential PET-MAD (137 atoms): 1,419 s on 16 vCPUs (Intel Xeon).", "rev-vdW-DF2 search for a saddle and its ends in our DFT code, with the learned potential PET-MAD choosing the steps (137 atoms): 1,349 s on 16 vCPUs (AMD EPYC).", "rev-vdW-DF2 relaxation of a slab in our DFT code (100 atoms): 59 s on 16 vCPUs (AMD EPYC).", "rev-vdW-DF2 single point on a slab in our DFT code, with a search for lower electronic states, 3 runs (100 to 137 atoms): 39 to 1,147 s each on 16 vCPUs (AMD EPYC).", "r²SCAN+rVV10 single point on a slab in our DFT code, with a search for lower electronic states, 2 runs (100 to 137 atoms): 298 to 496 s each on 16 vCPUs (AMD EPYC).", "optB88-vdW single point on a slab in our DFT code, with a search for lower electronic states, 2 runs (100 to 137 atoms): 86 to 126 s each on 16 vCPUs (AMD EPYC).", "RPBE single point on a slab in our DFT code, with a search for lower electronic states, 2 runs (100 to 137 atoms): 68 to 122 s each on 16 vCPUs (AMD EPYC).", "searches for saddles and their ends with a learned potential, and not DFT (137 atoms): 24 s on one shared H100.", "rev-vdW-DF2 force constants of an adsorbate by finite differences in our DFT code, 7 runs (137 atoms): 1,371 to 2,863 s each on 16 vCPUs (AMD EPYC, Intel Xeon)."]}